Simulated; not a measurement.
{"material": "amorphous In₇₅Sn₁₅Hf₁₀ oxide", "family": "amorphous oxide semiconductors", "design": {"base": "In", "second": "Sn", "second_percent": 15, "third": "Hf", "third_percent": 10, "fourth": null, "fourth_percent": 0}, "nominal_atomic_percent": {"Hf": 3.81, "In": 28.57, "O": 61.9, "Sn": 5.71}, "method": "One cell of this glass, which learned potentials quenched from the melt and DFT then relaxed. One cell's values scatter about the glass's. Springs kept the hot anions from pairing. So fast a quench leaves more disorder than a real glass has, and the composition may really crystallise or unmix. VASP then calculated the cells in r²SCAN+rVV10 at one k-point, without spin. A cell counts as relaxed if no force is over 0.15 eV/Å. A learned potential proposes how the ions follow a strain or a field, and directions in which it slides are pinned. That can leave one cell's modulus a fifth too high. The moduli are Voigt's averages, an upper bound. Neighbours are counted within 1.32 times the cation's usual distance to its three nearest anions, and their means are over the cations. The mean bond length averages each kind of bond's median. The formation energy is from the elements' crystals and molecules, whose runs had their own cutoff and k-meshes, with no correction. The electrons' responses are plain r²SCAN's. ε∞ is from our DFT code, by perturbation theory on a 3×3×3 mesh, with the cells as VASP had relaxed them. The ions' part of κ is VASP's, with Born charges from a finite field at one k-point. The spectrum is VASP's, of independent electrons on a 3×3×3 mesh, with the empty bands raised by HSE06's shift. Tauc's line is fitted where α is 30,000 to 200,000 per cm, and no gap is given where it ends well below the cells' lowest transitions. The index is at 633 nm, from our DFT code's ε∞, with that spectrum's dispersion.", "check_against_measurements": {"summary": "Against measurements on dense films and bulk glasses of oxides and oxynitrides, this method's mean error, and its root-mean-square error in a change, were: density 1% low and 5% (45 cases); Young's modulus 18% low and 21% (29 cases); index 1% high and 3% (34 cases); dielectric constant κ 3% low and 37% (76 cases); Tauc gap 13% low and 23% (31 cases, and 1 with no value). Over amorphous materials of all sorts, they were 1% high and 2% for 50 bond lengths, and 1% high and 13% for 53 coordination numbers. No formation energy or thermal conductivity was compared. Those cases had ε∞ from VASP's finite field at one k-point, so the index and κ with our DFT code's ε∞ haven't been compared with measurements.", "properties": {"density": {"bar": "met", "least_change_taken_as_resolved": "12%"}, "Young's modulus": {"bar": "missed, with an error in a change of 21% (23% among films), against a bar of 11% and 64% for predicting no change", "least_change_taken_as_resolved": "26%"}, "refractive index": {"bar": "missed, with an error in a change of 4.1% among films, against a bar of 3.5% and 19% for predicting no change", "least_change_taken_as_resolved": "7%"}, "dielectric constant κ": {"bar": "missed, with an error in a change of 37% (45% among films), against a bar of 15% and 90% for predicting no change", "least_change_taken_as_resolved": "57%"}, "mean bond length": {"bar": "missed, with an error in a change of 2.7% among films, against a bar of 2% and 22% for predicting no change", "least_change_taken_as_resolved": "4%"}, "mean coordination number": {"bar": "missed, with an error in a change of 13% (15% among films), against a bar of 10% and 69% for predicting no change", "least_change_taken_as_resolved": "17%"}}}, "atoms_in_the_cell": {"Hf": 4, "In": 28, "O": 60, "Sn": 5}, "density_g_per_cm3": 7.222, "youngs_modulus_gpa": 121.948, "mean_coordination": 5.892, "mean_bond_length_angstrom": 2.141, "formation_energy_ev_per_atom": -2.033, "static_dielectric_constant": 18.079, "refractive_index": 2.157, "bulk_modulus_gpa": 113.373, "shear_modulus_gpa": 46.167, "electronic_dielectric_constant": 4.433, "hse06_gap_between_levels_at_gamma_ev": 2.556, "failures": [], "structure_from_the_learned_potential": {"cubic_cell_side_angstrom": 10.829, "positions_angstrom": {"Hf": [[6.092, 10.406, 5.769], [0.941, 7.329, 3.093], [6.089, 10.466, 2.033], [7.044, 7.778, 8.082]], "In": [[0.168, 10.717, 8.66], [4.239, 5.992, 8.264], [2.375, 10.568, 3.245], [4.885, 2.241, 3.726], [10.045, 2.575, 10.488], [1.557, 1.787, 5.727], [10.342, 4.355, 5.428], [4.615, 7.77, 4.941], [2.39, 5.396, 5.772], [5.271, 5.373, 3.033], [7.145, 5.042, 5.514], [6.023, 6.925, 0.189], [9.875, 10.49, 5.488], [7.189, 4.452, 8.949], [8.639, 2.11, 7.204], [10.077, 5.688, 8.626], [7.953, 7.921, 3.299], [4.051, 9.647, 8.958], [2.578, 1.072, 0.242], [8.991, 8.319, 10.627], [2.077, 3.241, 8.524], [7.085, 0.493, 9.29], [4.717, 2.174, 7.46], [3.464, 8.175, 1.235], [4.114, 4.135, 0.218], [1.316, 3.332, 2.879], [7.121, 2.635, 1.258], [8.766, 2.17, 3.639]], "O": [[6.643, 2.487, 8.272], [2.771, 2.261, 4.009], [1.371, 10.594, 5.084], [10.786, 2.622, 4.259], [5.478, 5.085, 9.853], [9.03, 5.93, 5.221], [7.63, 9.317, 9.28], [9.496, 0.258, 3.578], [6.391, 6.748, 4.259], [6.814, 1.408, 3.019], [2.709, 5.318, 9.681], [2.156, 9.679, 8.212], [3.181, 9.894, 0.001], [5.26, 3.505, 1.855], [0.445, 6.098, 6.982], [3.704, 2.394, 9.89], [7.902, 0.272, 6.304], [8.968, 7.315, 7.768], [1.017, 5.245, 4.021], [5.519, 8.773, 1.113], [4.404, 6.202, 1.283], [9.05, 1.236, 9.109], [3.919, 9.618, 5.624], [10.201, 6.402, 10.629], [6.205, 8.505, 6.479], [8.242, 3.929, 10.777], [5.424, 0.033, 8.023], [2.989, 8.534, 3.199], [1.058, 7.802, 5.075], [5.078, 7.791, 9.13], [1.206, 3.718, 6.519], [10.425, 9.837, 10.579], [9.034, 8.65, 4.915], [5.216, 1.356, 5.591], [1.757, 6.871, 1.292], [8.135, 3.936, 2.694], [9.234, 1.549, 1.276], [0.969, 1.524, 9.755], [9.862, 6.826, 2.596], [5.629, 4.019, 4.576], [7.347, 6.439, 1.764], [8.341, 9.337, 1.627], [3.644, 6.065, 4.225], [3.235, 7.175, 6.744], [6.418, 5.815, 7.385], [3.742, 4.204, 7.303], [0.54, 9.223, 2.532], [0.387, 4.112, 9.536], [1.238, 0.945, 1.857], [8.416, 3.226, 5.454], [10.794, 9.227, 7.013], [6.347, 9.605, 3.89], [10.573, 1.161, 6.857], [8.927, 4.169, 7.869], [7.696, 6.713, 9.846], [2.749, 1.56, 7.419], [2.307, 3.801, 1.146], [6.415, 0.856, 0.367], [4.264, 0.422, 2.436], [10.668, 4.189, 1.369]], "Sn": [[1.198, 5.292, 0.222], [10.076, 7.464, 6.105], [2.079, 9.058, 6.332], [10.151, 10.59, 1.719], [8.993, 5.309, 1.503]]}}, "structure_relaxed_by_dft": {"cubic_cell_side_angstrom": 10.802, "positions_angstrom": {"Hf": [[6.06, 10.365, 5.794], [1.03, 7.279, 3.125], [6.148, 10.424, 2.0], [7.036, 7.726, 8.017]], "In": [[0.14, 10.649, 8.697], [4.241, 5.968, 8.207], [2.381, 10.576, 3.259], [4.862, 2.186, 3.693], [10.028, 2.562, 10.469], [1.544, 1.768, 5.743], [10.271, 4.337, 5.496], [4.613, 7.814, 4.829], [2.348, 5.386, 5.793], [5.041, 5.293, 3.05], [7.082, 5.023, 5.404], [6.024, 6.886, 0.118], [9.865, 10.473, 5.499], [7.197, 4.448, 8.889], [8.614, 2.091, 7.195], [10.043, 5.7, 8.628], [7.952, 7.935, 3.298], [4.044, 9.61, 8.931], [2.609, 1.063, 0.286], [8.882, 8.244, 10.753], [2.056, 3.194, 8.514], [7.088, 0.432, 9.267], [4.72, 2.19, 7.42], [3.49, 8.177, 1.224], [4.11, 4.111, 0.186], [1.285, 3.293, 2.886], [7.104, 2.663, 1.229], [8.733, 2.204, 3.611]], "O": [[6.641, 2.469, 8.249], [2.743, 2.197, 4.005], [1.37, 10.557, 5.099], [10.726, 2.632, 4.287], [5.458, 5.036, 9.791], [8.971, 5.919, 5.194], [7.565, 9.199, 9.349], [9.49, 0.292, 3.61], [6.343, 6.684, 4.048], [6.811, 1.423, 2.992], [2.711, 5.313, 9.655], [2.13, 9.625, 8.238], [3.169, 9.864, 10.795], [5.227, 3.479, 1.843], [0.425, 6.06, 6.944], [3.692, 2.374, 9.862], [7.882, 0.227, 6.36], [8.962, 7.312, 7.721], [0.993, 5.215, 4.038], [5.535, 8.757, 1.062], [4.442, 6.19, 1.26], [9.036, 1.195, 9.114], [3.916, 9.627, 5.659], [10.189, 6.397, 10.635], [6.183, 8.407, 6.385], [8.249, 3.935, 10.749], [5.445, 10.782, 7.982], [3.053, 8.551, 3.204], [1.061, 7.796, 5.084], [5.073, 7.753, 9.085], [1.188, 3.686, 6.541], [10.334, 9.773, 10.616], [8.984, 8.653, 4.917], [5.236, 1.354, 5.569], [1.802, 6.864, 1.29], [8.044, 4.054, 2.7], [9.221, 1.593, 1.324], [0.975, 1.494, 9.767], [9.92, 6.811, 2.66], [5.474, 3.999, 4.605], [7.67, 6.809, 1.439], [8.258, 9.474, 1.708], [3.497, 6.136, 4.18], [3.216, 7.169, 6.729], [6.389, 5.774, 7.296], [3.715, 4.184, 7.267], [0.582, 9.208, 2.568], [0.389, 4.109, 9.53], [1.22, 0.984, 1.873], [8.317, 3.208, 5.434], [10.757, 9.198, 7.018], [6.266, 9.57, 3.889], [10.552, 1.162, 6.88], [8.968, 4.137, 7.82], [7.655, 6.54, 9.659], [2.772, 1.518, 7.408], [2.345, 3.839, 1.204], [6.41, 0.868, 0.35], [4.255, 0.434, 2.366], [10.671, 4.168, 1.388]], "Sn": [[1.222, 5.284, 0.231], [10.044, 7.446, 6.064], [2.08, 9.036, 6.349], [10.141, 10.582, 1.759], [9.038, 5.33, 1.511]]}}, "run_times": ["melt and quench on the learned potential PET-MAD-S 1.6, 2 runs (97 atoms): 17,108 to 18,679 s each on 4 vCPUs (AMD EPYC).", "r²SCAN response to a field in our DFT code, 4 runs (97 to 100 atoms): 31 to 41 s each on one H100."]}